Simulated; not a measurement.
{"formula": "Ra3Mn2S6", "space_group": "I4/mmm", "property": "band gap", "method": {"name": "HSE06, without phonons or spin–orbit coupling", "program": "dft", "known_error": "In our tests HSE06 left no gap in two magnets that are measured to have one of about 1 eV or more."}, "notes": ["The calculation keeps the crystal's symmetry, so it could miss a gap that needs orbitals or charges to order, or atoms to pair.", "The remaining notes are on the crystal's structure and ground state.", "Nearly all the compounds of Ra from which the hull is built are copies of like elements' compounds, so a missing competing phase is likelier than usual.", "Without a U, r²SCAN+rVV10 can turn an insulating sulfide or selenide with moments into a metal, as r²SCAN did GaV₄S₈ in our tests, though most such metals had no gap in HSE06 either.", "r²SCAN+rVV10 can give a metal moments that are too large, or that the real one lacks, and can choose the wrong order."], "caution": "The crystal's structure or ground state is in some doubt; see the notes after the results.", "values": {"band_gap_eV": 0.0}, "structure": {"cell": {"a": 4.748, "c": 25.916}, "sites": [["Ra", "2a", 0, 0, 0], ["Ra", "4e", 0, 0, 0.1786], ["Mn", "4e", 0, 0, 0.3938], ["S", "4e", 0, 0, 0.3038], ["S", "8g", 0, 0.5, 0.086]], "relaxed_in": "r²SCAN+rVV10", "starting_structure": "a guess, made by putting other elements into another crystal's structure, with its cell estimated from like compounds, by learned potentials and a fit to DFT's volumes"}, "ground_state": {"method": "r²SCAN+rVV10", "program": "dft", "energy_above_hull_meV_per_atom": 40, "band_gap_eV": 0.0, "band_gap_with_spin_orbit_eV": 0.0, "magnetic_order": "antiferromagnetic", "kind_of_order_is_decided_in_this_method": false}, "notes_on_the_results": {"notes": ["The remaining notes are on the crystal's structure and ground state.", "The magnetic order is undecided, since the lowest states are too close to rank with confidence."]}, "run_times": {"this_property": ["HSE06 single point with band energies, 2 runs (22 atoms, 16 k-points, bands at 3 k-points, spin-polarised): 55 to 70 s each on 32 vCPUs (Intel Xeon).", "PBEsol+U single point, 2 runs (22 atoms, 9 k-points, spin-polarised): 29 s each on 4 vCPUs (Intel Xeon).", "PBEsol+U search for the lowest filling of the orbitals (22 atoms, 9 k-points, spin-polarised, light settings): 52 s on 4 vCPUs (Intel Xeon).", "Together these used 74 vCPU-minutes."]}}